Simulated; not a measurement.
{"formula": "Ni5B2", "space_group": "C2/c", "property": "orbital make-up of the electronic states", "method": {"name": "r²SCAN, with Löwdin's projections of the states", "program": "our DFT code", "known_error": "In our tests on 61 crystals, our DFT code and VASP agreed within 0.05 eV on a centre and 1 point on a share nine times in ten, but another choice of orbitals often changes a share by 10 to 60% of itself, and typically moves a centre by 0.1 eV, or by 0.3 for an early metal's d and 0.7 for a metal's p."}, "notes": ["Our DFT code projects the states on free atoms' orbitals, made orthogonal by Löwdin's method, and our own script averages over energy, so counts and shares are approximate.", "A shell's centre is the mean energy of the middle 80% of its filled states, over all its element's atoms, and its marks are the means around their 10% and 90% points. Its count includes its share of the bonds, so a formally empty shell has one too.", "Energies are from the Fermi level, and states are counted down to −12 eV, or −17 for B 2p. A shell may have gaps between its marks, so its centre is a mean and needn't be a level. Weight in a distant band can pull a mark far out, and the centre too.", "Densities of states are of both spins, and are converged to about 5%, except beside narrow peaks and in dips. Those at the Fermi level are averaged over about 0.1 eV, so beside a steep edge they take in its tail.", "The rest of the states lies in shells that aren't named, such as most elements' outer s, or in no orbital, as between the atoms. Most metals' empty p shells aren't projected on, so their neighbours' counts and shares take in part of that weight."], "structure": {"cell": {"a": 11.206, "b": 4.471, "c": 5.102, "beta": 97.51}, "sites": [["Ni", "4e", 0, 0.0839, 0.25], ["Ni", "8f", 0.0929, 0.3889, 0.9268], ["Ni", "8f", 0.2184, 0.0798, 0.3144], ["B", "8f", 0.1119, 0.2035, 0.5802]], "relaxed_in": "r²SCAN", "starting_structure": "a calculated one, made by putting other elements into a structure from the Materials Project or the Crystallography Open Database and relaxing it with the learned potential PET-OMat"}, "values": {"filled_shells": {"Ni 3d": {"electrons_per_atom": 8.8, "centre_eV": -2.17, "lower_mark_eV": -4.5, "upper_mark_eV": -0.6}, "B 2p": {"electrons_per_atom": 2.8, "centre_eV": -4.82, "lower_mark_eV": -7.0, "upper_mark_eV": -2.3}}, "states_at_the_fermi_level_per_eV_per_atom": 0.46, "mean_states_per_eV_per_atom_in_ranges_from_the_fermi_level": {"−1.5 to 0 eV": 1.64, "−0.3 to 0 eV": 0.64, "0 to 0.3 eV": 0.39, "0 to 1.5 eV": 0.35}, "shares_at_the_fermi_level_percent": {"Ni 3d": 79, "B 2p": 11, "the rest": 10}, "states_at_the_fermi_level_per_eV_per_atom_of_its_element": {"Ni 3d": 0.52, "B 2p": 0.18}}, "ground_state": {"method": "r²SCAN", "program": "our DFT code", "energy_above_hull_meV_per_atom": 0, "magnetic_order": "none"}, "notes_on_the_results": {"notes": ["Within 1.5 eV of the Fermi level the density of states, per eV and atom and averaged over about 0.1 eV, is highest (2.07) at −1.15 eV. Within 1.5 eV of the Fermi level it is lowest (0.22) at the upper end of that range."]}, "run_times": {"this_property": ["Our DFT code, r²SCAN single point with density of states (14 atoms, 567 k-points, 3,328-point k-mesh for the density of states): 59 s on 16 vCPUs (AMD EPYC)."]}}